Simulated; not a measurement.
{"formula": "Ni2Al3", "space_group": "P-3m1", "property": "phonon spectrum", "method": {"name": "harmonic phonons by finite displacements in r²SCAN", "program": "The DFT code for the forces and phonopy 4.13 for the interpolation, with our own scripts for the force constants and sums", "known_error": "In our tests on crystals that r²SCAN makes metals without moments, the entropy at 298 K was typically 2% from the measured one and at worst 13% too low (13 crystals), the highest optical frequency at Γ, without any longitudinal shift, typically 4% and at worst 14% (14), and the zone's boundary wasn't tested."}, "notes": ["The force constants are from frozen waves at 4 distinct wavevectors, on a superlattice that is at least 8 Å across.", "The electrons are smeared by 0.15 eV, which weakens any anomaly that comes from the Fermi surface.", "On a superlattice under 10 Å across the displacements may be off by 5% or more, since it has few of the long waves on which they rest.", "The sums over the modes are given whether or not the crystal survives to each temperature, and leave out anharmonicity, thermal expansion and the electrons' part.", "The k-points can move a metal's low modes far: in our tests a denser mesh raised one by half in one metal, and made a large imaginary one real in another.", "An instability that the Fermi surface causes between the calculated wavevectors could be missed, as could a weak one to a uniform strain.", "The Debye temperature is that of a Debye spectrum with the same mean frequency, and can lie far from the usual one, which rests on the sound waves.", "The dispersion's lines are in the reciprocal axes of the conventional cell, and run from Γ up to the wave that doubles the primitive cell. A point with * is interpolated, which is least sure for the lowest branches, and can make a real mode imaginary. On a superlattice under 10 Å across, a low mode with * can be off by half or more, as one was in our test of HfVGe."], "structure": {"cell": {"a": 4.007, "c": 4.861}, "sites": [["Ni", "2d", "1/3", "2/3", 0.1463], ["Al", "1a", 0, 0, 0], ["Al", "2d", "1/3", "2/3", 0.6483]], "relaxed_in": "r²SCAN", "starting_structure": "a calculated one from the Materials Project"}, "values": {"has_imaginary_modes": false, "highest_frequency_cm-1": 404, "optical_frequencies_at_gamma_cm-1": [208, 208, 222, 238, 241, 241, 304, 304, 357, 370, 370, 388], "frequencies_at_zone_boundary_cm-1": {"A": [117, 117, 170, 170, 187, 232, 243, 251, 251, 301, 301, 332, 375, 375, 392], "L": [155, 158, 198, 199, 201, 206, 229, 229, 247, 289, 308, 333, 379, 384, 403], "M": [157, 159, 162, 173, 203, 216, 224, 232, 257, 280, 297, 360, 377, 381, 399]}, "dispersion_cm-1": {"(ζ, 0, 0)": {"ζ = 0": [0, 0, 0, 208, 208, 222, 238, 241, 241, 304, 304, 357, 370, 370, 388], "ζ = 1/8*": [50, 55, 84, 201, 207, 224, 235, 237, 241, 298, 301, 361, 369, 373, 391], "ζ = 1/4*": [96, 104, 156, 189, 203, 221, 226, 230, 246, 288, 298, 366, 368, 377, 397], "ζ = 3/8*": [133, 141, 170, 189, 207, 213, 223, 225, 254, 281, 297, 362, 375, 380, 399], "ζ = 1/2": [157, 159, 162, 173, 203, 216, 224, 232, 257, 280, 297, 360, 377, 381, 399]}, "(ζ, ζ, 0)": {"ζ = 0": [0, 0, 0, 208, 208, 222, 238, 241, 241, 304, 304, 357, 370, 370, 388], "ζ = 1/6*": [109, 117, 175, 183, 205, 212, 222, 236, 245, 282, 301, 365, 370, 378, 398], "ζ = 1/4*": [140, 154, 173, 198, 202, 204, 224, 236, 253, 267, 311, 361, 369, 385, 398], "ζ = 1/3*": [140, 180, 180, 185, 197, 197, 234, 245, 245, 265, 318, 362, 362, 393, 393], "ζ = 1/2": [157, 159, 162, 173, 203, 216, 224, 232, 257, 280, 297, 360, 377, 381, 399]}, "(0, 0, ζ)": {"ζ = 0": [0, 0, 0, 208, 208, 222, 238, 241, 241, 304, 304, 357, 370, 370, 388], "ζ = 1/8*": [38, 38, 67, 203, 203, 222, 240, 243, 243, 303, 303, 355, 371, 371, 388], "ζ = 1/4*": [74, 74, 126, 192, 192, 224, 244, 247, 247, 302, 302, 347, 373, 373, 389], "ζ = 3/8*": [103, 103, 171, 178, 178, 228, 245, 250, 250, 301, 301, 337, 374, 374, 391], "ζ = 1/2": [117, 117, 170, 170, 187, 232, 243, 251, 251, 301, 301, 332, 375, 375, 392]}}, "density_of_states": {"bin_width_cm-1": 25, "percent_of_modes": [0, 0, 0, 1, 2, 5, 8, 11, 14, 17, 4, 5, 6, 3, 10, 12, 2]}, "mean_frequency_cm-1": 257, "mean_frequency_by_element_cm-1": {"Ni": 210, "Al": 289}, "debye_temperature_of_the_mean_frequency_K": 493, "widest_gap_cm-1": 0, "zero_point_energy_meV_per_atom": 47.8, "vibrational_free_energy_meV_per_atom": {"50 K": 48, "100 K": 46, "200 K": 37, "298 K": 17, "600 K": -82, "1000 K": -271}, "vibrational_entropy_J_per_K_mol_atoms": {"50 K": 0.7, "100 K": 4.5, "200 K": 14.6, "298 K": 22.8, "600 K": 39.0, "1000 K": 51.4}, "isochoric_heat_capacity_J_per_K_mol_atoms": {"50 K": 2.2, "100 K": 9.8, "200 K": 18.7, "298 K": 21.8, "600 K": 24.1, "1000 K": 24.6}, "isochoric_specific_heat_at_298_K_J_per_g_K": 0.549, "mean_on_site_force_constant_N_per_m": {"Ni": 165, "Al": 144}, "rms_displacement_along_one_axis_at_298_K_Å": {"Ni": 0.063, "Al": 0.073}, "rms_displacement_along_one_axis_at_0_K_Å": {"Ni": 0.039, "Al": 0.05}, "rms_displacement_by_axis_at_298_K_Å": {"Ni": {"c": 0.061, "perpendicular to c": 0.065}, "Al": {"c": 0.074, "perpendicular to c": 0.073}}}, "measured": ["Measured: standard entropy 136.5 J/(mol K), or 27.3 J/(K·mol of atoms) (δ, 298 K).", "Measured: standard entropy 136.5 J/(mol K) (δ, 298 K)."], "ground_state": {"method": "r²SCAN", "program": "dft", "energy_above_hull_meV_per_atom": 0, "magnetic_order": "none"}, "notes_on_the_results": {"notes": ["The zone's boundary is listed only where a wave doubles the cell. The softest mode there has 77% of its kinetic energy on Ni and 23% on Al, and moves the atoms mostly perpendicular to c.", "The spectrum has no gap wider than 6 cm⁻¹."]}, "run_times": {"this_property": ["r²SCAN single point (5 atoms, 1,440 k-points): 12 s on 4 vCPUs (Intel Xeon).", "r²SCAN single point, 21 runs: from 11 s (5 atoms, 1,440 k-points) to 49 s (10 atoms, 720 k-points) on 16 vCPUs, summing to 10 min.", "phonopy, phonon spectrum and thermal properties from given force constants (5 atoms): 1 s on 4 vCPUs (Intel Xeon).", "phonopy, phonon density of states from given force constants (5 atoms): 1 s on 4 vCPUs (Intel Xeon).", "phonopy, phonon dispersion from given force constants (5 atoms): 1 s on 4 vCPUs (Intel Xeon).", "Together these used 2.7 vCPU-hours."]}}